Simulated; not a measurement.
{"formula": "Mg3ZnGa3Ge2", "space_group": "P-62m", "property": "Bader charges", "method": {"name": "r²SCAN, with Bader's analysis of the density", "program": "our DFT code", "known_error": "In our tests on over 100 crystals, our DFT code's and VASP's mean charges of an element differed by 0.01 e in the median, and by about 0.3 e at most, in perchlorates, where our DFT code's match a calculation with all the electrons."}, "notes": ["A Bader charge is not an oxidation state: in a salt it's usually smaller, and in an alloy it also counts how the atoms share the space.", "Our own script averages the atoms' charges, and gives any maximum of the density on a bond between two like atoms of a non-metal or metalloid to those atoms.", "Electrons between the atoms, as in an electride, count as an atom's unless the density has a maximum there."], "values": {"mean_charges_e": {"Mg": 1.59, "Zn": -0.72, "Ga": -0.25, "Ge": -1.65}, "mean_basin_volumes_Å3": {"Mg": 6.8, "Zn": 20.2, "Ga": 20.4, "Ge": 30.7}}, "structure": {"cell": {"a": 6.813, "c": 4.054}, "sites": [["Mg", "3f", 0.4097, 0, 0], ["Zn", "1a", 0, 0, 0], ["Ga", "3g", 0.7519, 0, 0.5], ["Ge", "2d", "1/3", "2/3", 0.5]], "relaxed_in": "r²SCAN", "starting_structure": "a calculated one from the Alexandria database"}, "ground_state": {"method": "r²SCAN", "program": "our DFT code", "energy_above_hull_meV_per_atom": 80, "magnetic_order": "none"}, "run_times": {"this_property": ["Our DFT code, r²SCAN single point with Bader charges (9 atoms, 768 k-points): 28 s on 4 vCPUs (AMD EPYC)."]}}